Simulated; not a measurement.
{"formula": "La3ZnGaSe7", "space_group": "P6_3", "property": "point defect", "of": {"defect": "N on Se's site", "site": ["Se", "2b", "1/3", "2/3", 0.2146]}, "method": {"name": "r²SCAN+rVV10 supercell at one k-point, searched from several starting structures in PBEsol, corrected for its size, and set against HSE06's band edges", "program": "VASP 6.6.1, with our DFT code for the band edges and the permittivity, and pydefect 0.10.1 for the correction", "known_error": "Twenty-four acceptors' levels were 0.26 eV from measured ones on average, and mostly too deep; formation energies were 0.5 eV off for Schottky and Frenkel pairs, nearly all in halides, and a like calculation of neutral oxygen vacancies was 0.8 eV off."}, "notes": ["Charges from +3 to −1 were calculated, in a supercell of 48 atoms whose images lie 10.6 Å apart. There, at one mean-value k-point, away from Γ, VASP relaxed 18 defect structures with PBEsol, and then, with r²SCAN+rVV10, the best at each charge that the defect held. A relaxation stops, often at its first step in the second functional, once it is predicted to gain under 4 meV more in the first or 8 meV in the second, and that gain is counted. One that runs out of steps may have up to 50 meV left. The size correction (after Kumagai and Oba) uses a static permittivity of 15.5 to 16.6 by axis. Of three sites it is on the one that is lowest at a charge of −1, by 0.02 and 0.50 eV in PBEsol. Its other charges were started only there, and on another site its levels may differ.", "N₂ is taken as no richer than at 1000 K and 1 bar, and all else is at 0 K.", "The remaining notes are on the crystal's structure and ground state.", "The gap in r²SCAN+rVV10 is typically 20 to 30% too narrow, by our tests."], "caution": "Some of these results are doubtful; see the notes after them.", "structure": {"cell": {"a": 10.616, "c": 6.366}, "sites": [["La", "6c", 0.1458, 0.3744, 0], ["Zn", "2a", 0, 0, 0.4359], ["Ga", "2b", "1/3", "2/3", 0.5872], ["Se", "2b", "1/3", "2/3", 0.2146], ["Se", "6c", 0.0934, 0.5736, 0.7328], ["Se", "6c", 0.1007, 0.2547, 0.4677]], "relaxed_in": "r²SCAN+rVV10", "starting_structure": "a guess, made by putting other elements into another crystal's structure, and relaxing or resizing it with learned potentials"}, "values": {"host_band_gap_eV": 2.45, "stable_charges": [0, -1], "transition_levels": [{"charges": "0/-1", "above_valence_band_eV": 0.03, "below_conduction_band_eV": 2.42, "kind": "shallow acceptor"}], "formation_energy_with_fermi_level_at_valence_band_top_eV": {"0": 3.06, "-1": 3.09}, "formation_energy_with_fermi_level_in_mid_gap_eV": 1.86, "growth_for_these_energies": {"favours_the_defect": "most", "chemical_potentials_from_elements_at_0_K_eV": {"N": -1.03, "Se": -0.98}, "in_equilibrium_with": ["N₂ gas at 1000 K and 1 bar", "solid La₂Se₃ (structure by analogy)", "solid ZnSe from the Materials Project", "solid GaN from the Materials Project"]}}, "ground_state": {"method": "r²SCAN+rVV10", "program": "our DFT code", "energy_above_hull_meV_per_atom": 0, "magnetic_order": "none"}, "notes_on_the_results": {"notes": ["Aligned by the mean electrostatic potential, HSE06's valence-band top lies 0.23 eV below r²SCAN+rVV10's, and its conduction-band bottom 0.21 eV above r²SCAN+rVV10's, whose gap is 2.01 eV with the supercell's settings. Unless it is said below, a deep level stays put while those edges move, so its depth changes by that edge's shift.", "The level (0/−1) is shallow: no deeper state of its hole was found by a search that began in PBEsol, and a hydrogen-like model with a calculated band mass of 0.59 free-electron masses binds it by roughly 0.032 eV.", "At a charge of −1, it has 1 Ga at 1.94 Å and 3 La at 2.49 to 2.56 Å, where Se had 1 Ga at 2.37 Å and 3 La at 3.05 Å.", "Much of the conduction-band bottom lies on La, whose 4f levels r²SCAN+rVV10 misplaces, so the defect's levels are less sure than usual.", "With the Fermi level at the valence-band top, the formation energy is 4.80 eV at a charge of +3, 3.68 eV at +2 and 3.88 eV at +1. By these runs those charges are never stable, and in a larger cell the defect may not keep them.", "Only the nearest neighbours are listed, so longer bonds may be left out. HSE06 often makes so wide a gap too narrow, by a few tenths of an eV or, in the widest, by over 2 eV, so levels may lie further from one edge or both than is given, and one just inside the true gap may be missed. The edges' error also passes into the formation energies of charged states, and of those with a shallow or localised carrier."]}, "run_times": {"this_property": ["Our DFT code, r²SCAN single point (24 atoms, 36 k-points): 31 s on 4 vCPUs (AMD EPYC).", "Our DFT code, r²SCAN single point (24 atoms, 96 k-points): 16 s on 16 vCPUs (AMD EPYC).", "Our DFT code, r²SCAN single point with band energies, 2 runs (24 atoms, 36 k-points): 29 s (bands at 37 k-points) and 53 s (bands at 55 k-points) on 16 vCPUs (AMD EPYC).", "Our DFT code, r²SCAN single point with band energies, 2 runs (24 atoms): 40 s (36 k-points, bands at 6 k-points) and 63 s (45 k-points, bands at 4 k-points) on 4 vCPUs.", "Our DFT code, HSE06 single point with band energies (24 atoms, 36 k-points, bands at 3 k-points): 8.3 min on 32 vCPUs (Intel Xeon).", "Our DFT code, r²SCAN DFPT Γ-point phonons, permittivity and Born charges with their ground state (24 atoms, 45 k-points, further k-points of its own for the field's response): 7.8 min on 16 vCPUs (Intel Xeon).", "pydefect, finite-size charge corrections, 22 runs: 2 to 3 s each on 4 vCPUs (AMD EPYC), summing to 49 s.", "Its runs, timed or not, include those on the perfect crystal, and any on an element, but not those behind its hull of competing phases."]}}